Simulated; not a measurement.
{"formula": "YCoGa", "space_group": "P-62m", "property": "relaxed structure and formation energy", "method": {"name": "r²SCAN", "program": "dft", "known_error": "On magnetic metals in our tests, it missed measured formation enthalpies by 0.08 eV per atom and volumes by 2% on average. Its competing phases and elements may have used any of our builds. Put on one zero, their energies agreed within 0.13 meV per atom in nine of ten, but about one magnetic run in fifty ended in another state."}, "notes": ["A learned potential took the relaxation's first steps, and DFT finished it. No distortion of lower symmetry was looked for, except any that an order of spins or orbitals brings, so the crystal may be unstable against one.", "The hull is built from a list of measured and predicted phases of these elements, in the same method. Most of those were relaxed by a learned potential and then loosely by DFT, which in a few left the potential's cell as it was.", "In our tests the cohesive energies of 22 transition metals missed by 0.4 eV per atom on average, and a compound carries its elements' errors in proportion.", "The states at the Fermi level are averaged over about 0.1 eV.", "A label such as Co1 counts that element's sites, in the structure's order.", "The formation energy is relative to hcp Y (ferromagnetic in r²SCAN, unlike the real metal; the moments lower that metal by about 40 meV per Y atom), ferromagnetic fcc Co (lower in r²SCAN than its usual form) and α-Ga.", "r²SCAN puts the magnetic metals Cr, Fe and Co too low in energy beside many of their compounds, so one that has been made can seem unstable, most of all where that element is among its competing phases. In our tests, the formation energies of CoSb, Co₂P, Zr₂Co, HfCo₂, FeGe, FeSi and Cr₃Si lay about 0.1 to 0.2 eV per atom above measured ones, but those of Pt's alloys with Cr or Fe (CrPt₃, FePt, FePt₃ and Fe₃Pt) lay about as far below.", "r²SCAN can give a metal moments that are too large, or that the real one lacks, and can choose the wrong order."], "caution": "Some of these results are doubtful; see the notes after them.", "structure": {"cell": {"a": 7.034, "c": 3.741}, "sites": [["Y", "3f", 0.4089, 0, 0], ["Co", "1a", 0, 0, 0], ["Co", "2d", "1/3", "2/3", 0.5], ["Ga", "3g", 0.757, 0, 0.5]], "relaxed_in": "r²SCAN", "before_relaxation": {"source": "a calculated one from the Open Quantum Materials Database", "space_group": "P-62m", "cell": {"a": 6.908, "c": 3.812}, "sites": [["Y", "3f", 0.4127, 0, 0], ["Co", "1a", 0, 0, 0], ["Co", "2d", "1/3", "2/3", 0.5], ["Ga", "3g", 0.7556, 0, 0.5]]}}, "values": {"formation_energy_eV_per_atom": -0.358, "energy_above_hull_meV_per_atom": 152, "cohesive_energy_eV_per_atom": 4.25, "band_gap_eV": 0.0, "states_at_fermi_level_per_eV_per_atom": 0.65, "unenhanced_sommerfeld_coefficient_mJ_per_K2_per_mol_of_atoms": 1.53, "density_g_per_cm3": 6.76, "volume_Å3_per_atom": 17.81, "magnetic_order": "antiferromagnetic", "kind_of_order_is_decided_in_this_method": true, "net_moment_μB_per_formula_unit": 0.0, "dimensions_of_bonding": 3, "is_polar": false, "nearest_neighbours_Å": {"Co–Ga": 2.53, "Y–Co": 2.83}, "neighbours": {"Y": "5 Co (4 at 2.83 and 1 at 2.88 Å), 6 Ga (2 at 3.08 and 4 at 3.13 Å) and 6 Y (4 at 3.69 and 2 at 3.74 Å)", "Co1": "6 Ga at 2.53 Å and 3 Y at 2.88 Å", "Co2": "3 Ga at 2.72 Å and 6 Y at 2.83 Å", "Ga": "4 Co (2 at 2.53 and 2 at 2.72 Å), 2 Ga at 2.96 Å and 6 Y (2 at 3.08 and 4 at 3.13 Å)"}, "shortest_distances_of_other_pairs_Å": {"Co–Co": 3.74}, "lowest_mixture_of_other_formulas": [{"formula": "YGa", "space_group": "Cmcm", "share_of_atoms": 0.667, "formation_energy_eV_per_atom": -0.764, "structure_is_from": "the Materials Project"}, {"formula": "Co", "share_of_atoms": 0.333}], "energy_above_that_mixture_meV_per_atom": 152}, "notes_on_the_results": {"notes": ["Another structure of this formula, one from the Materials Project in space group Pnma, lies 99 meV per atom below the crystal. That structure has a formation energy of −0.457 eV per atom and 18.2 Å³ per atom, and is listed with 12 atoms in its primitive cell. On its own mesh of k-points, that structure's gap is zero in r²SCAN. The Materials Project or the COD lists a sample in that space group.", "In its magnetic order, a distortion strains the crystal by up to 1.0% and shifts atoms by up to 0.03 Å, which is averaged out in the structure that is given."]}, "run_times": {"relaxation_and_ground_state": ["The learned potential PET-OMat, first guess at the structure, which DFT may not use (9 atoms): 8 s on 4 vCPUs (Intel Xeon).", "r²SCAN single point (9 atoms, 96 k-points, spin-polarised): 48 s on 4 vCPUs (Intel Xeon).", "r²SCAN relaxation, 2 runs (9 atoms, 360 k-points, spin-polarised): 2.7 min (7 steps) and 3.0 min (5 steps) on 16 vCPUs (Intel Xeon).", "r²SCAN single point, 6 runs (9 atoms): from 18 s (396 k-points, light settings) to 63 s (637 k-points, spin-polarised) on 4 vCPUs (Intel Xeon), summing to 4.9 min.", "r²SCAN single point, 9 runs (spin-polarised): from 20 s (9 atoms, 624 k-points) to 67 s (18 atoms, 312 k-points) on 16 vCPUs (Intel Xeon), summing to 6.2 min.", "r²SCAN relaxation, 4 runs (spin-polarised): from 52 s (9 atoms, 270 k-points, 6 steps) to 5.5 min (18 atoms, 150 k-points, 6 steps) on 16 vCPUs (Intel Xeon), summing to 9.1 min.", "r²SCAN single point with band energies (18 atoms, 312 k-points, bands at 144 k-points, spin-polarised): 2.7 min on 16 vCPUs (Intel Xeon).", "Together these used 6.7 vCPU-hours."]}}